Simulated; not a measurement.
{"material": "amorphous Hf₅₃Ta₂₅Si₂₂ oxide", "family": "amorphous high-κ oxides", "design": {"base": "Hf", "second": "Si", "second_percent": 22, "third": "Ta", "third_percent": 25, "fourth": null, "fourth_percent": 0, "nitrogen": 0}, "nominal_atomic_percent": {"Hf": 16.96, "O": 68.0, "Si": 7.04, "Ta": 8.0}, "method": "One cell of this glass, which learned potentials quenched from the melt and DFT then relaxed. One cell's values scatter about the glass's. Springs kept the hot anions from pairing. So fast a quench leaves more disorder than a real glass has, and the composition may really crystallise or unmix. VASP then calculated the cells in r²SCAN+rVV10 at one k-point, without spin. A learned potential proposes how the ions follow a strain or a field, and directions in which it slides are pinned. That can leave one cell's modulus a fifth too high. The moduli are Voigt's averages, an upper bound. Neighbours are counted within 1.32 times the cation's usual distance to its three nearest anions, and their means are over the cations. The mean bond length averages each kind of bond's median. The formation energy is from the elements' crystals and molecules, with no correction. The electrons' responses are plain r²SCAN's. The spectrum is of independent electrons on a finer mesh, with the empty bands raised by HSE06's shift. Tauc's line is fitted where α is 30,000 to 200,000 per cm, and no gap is given where it ends well below the cells' lowest transitions. The index is at 633 nm, from ε∞ in a finite field, with that spectrum's dispersion.", "check_against_measurements": {"summary": "Against measurements on dense films and bulk glasses of oxides and oxynitrides, this method's mean error, and its root-mean-square error in a change, were: density 1% low and 5% (45 cases); Young's modulus 18% low and 21% (29 cases); index 1% high and 3% (34 cases); dielectric constant κ 3% low and 37% (76 cases); Tauc gap 13% low and 23% (31 cases, and 1 with no value). Over amorphous materials of all sorts, they were 1% high and 2% for 50 bond lengths, and 1% high and 13% for 53 coordination numbers. No formation energy or thermal conductivity was compared.", "properties": {"density": {"bar": "met", "least_change_taken_as_resolved": "12%"}, "Young's modulus": {"bar": "missed, with an error in a change of 21% (23% among films), against a bar of 11% and 64% for predicting no change", "least_change_taken_as_resolved": "26%"}, "refractive index": {"bar": "missed, with an error in a change of 4.1% among films, against a bar of 3.5% and 19% for predicting no change", "least_change_taken_as_resolved": "7%"}, "dielectric constant κ": {"bar": "missed, with an error in a change of 37% (45% among films), against a bar of 15% and 90% for predicting no change", "least_change_taken_as_resolved": "57%"}, "Tauc gap": {"bar": "missed, with an error in a change of 23%, against a bar of 9% and 39% for predicting no change", "least_change_taken_as_resolved": "26%"}, "mean bond length": {"bar": "missed, with an error in a change of 2.7% among films, against a bar of 2% and 22% for predicting no change", "least_change_taken_as_resolved": "4%"}, "mean coordination number": {"bar": "missed, with an error in a change of 13% (15% among films), against a bar of 10% and 69% for predicting no change", "least_change_taken_as_resolved": "17%"}}}, "atoms_in_the_cell": {"Hf": 17, "O": 68, "Si": 7, "Ta": 8}, "density_g_per_cm3": 6.881, "youngs_modulus_gpa": 91.885, "mean_coordination": 5.5, "mean_bond_length_angstrom": 1.981, "formation_energy_ev_per_atom": -3.316, "bulk_modulus_gpa": 58.893, "shear_modulus_gpa": 37.051, "failures": [], "structure_from_the_learned_potential": {"cubic_cell_side_angstrom": 11.223, "positions_angstrom": {"Hf": [[4.018, 2.851, 4.05], [2.059, 8.672, 9.94], [7.904, 9.719, 0.175], [5.22, 5.924, 2.425], [6.529, 9.409, 3.058], [5.015, 8.513, 0.271], [2.715, 8.567, 2.553], [8.673, 6.545, 1.799], [0.164, 11.118, 6.479], [4.88, 0.21, 9.582], [1.019, 5.781, 1.165], [1.583, 0.898, 9.502], [0.465, 7.24, 6.931], [6.961, 1.105, 3.096], [10.362, 5.137, 4.091], [1.578, 4.636, 9.382], [6.679, 6.04, 10.56]], "O": [[6.842, 8.185, 10.013], [1.237, 9.741, 3.27], [9.366, 0.065, 10.987], [10.929, 7.209, 4.809], [1.61, 6.823, 10.745], [9.341, 0.0, 6.556], [1.16, 5.173, 3.447], [3.598, 8.989, 4.338], [8.038, 1.958, 1.465], [4.091, 8.032, 9.701], [8.713, 5.866, 10.866], [3.005, 10.531, 9.447], [7.126, 8.24, 7.22], [4.979, 6.454, 0.334], [1.866, 0.725, 7.301], [5.424, 2.375, 0.898], [11.041, 0.093, 8.534], [4.313, 4.179, 2.264], [5.846, 10.315, 11.201], [9.593, 8.674, 10.975], [9.078, 3.163, 10.78], [4.916, 8.252, 2.316], [3.308, 1.546, 10.766], [3.441, 5.168, 8.813], [5.713, 6.019, 4.361], [4.333, 1.315, 8.018], [3.738, 10.375, 6.604], [1.564, 2.792, 8.917], [5.466, 11.071, 2.883], [9.19, 4.687, 8.571], [2.486, 7.848, 7.865], [5.942, 2.539, 3.929], [10.4, 5.525, 1.795], [5.819, 10.104, 8.49], [0.355, 1.71, 10.995], [11.104, 4.818, 10.564], [3.07, 9.018, 0.619], [1.145, 9.311, 6.145], [4.668, 7.427, 6.505], [0.208, 1.15, 4.934], [8.409, 9.878, 9.044], [9.59, 8.279, 2.376], [2.157, 6.866, 5.428], [2.287, 4.219, 0.391], [8.613, 5.872, 3.615], [7.198, 8.165, 4.504], [9.764, 6.985, 7.339], [0.976, 7.548, 2.188], [5.942, 6.197, 8.654], [3.208, 6.531, 2.993], [9.942, 9.948, 4.534], [3.577, 1.556, 5.444], [7.15, 8.151, 1.302], [10.077, 4.739, 6.013], [0.741, 10.145, 10.628], [7.678, 5.643, 6.485], [0.209, 8.511, 8.69], [2.908, 2.037, 2.498], [7.861, 10.537, 2.015], [7.255, 10.766, 4.646], [6.669, 1.299, 9.906], [3.302, 4.519, 4.855], [0.876, 5.583, 7.834], [10.368, 3.253, 3.536], [10.661, 1.054, 2.283], [6.956, 5.437, 1.465], [8.927, 1.182, 4.185], [6.52, 4.122, 10.171]], "Si": [[3.436, 0.765, 6.813], [7.054, 9.082, 8.569], [2.458, 5.747, 4.256], [9.555, 4.654, 10.151], [9.186, 5.494, 7.127], [8.792, 10.984, 5.08], [10.464, 1.699, 3.779]], "Ta": [[6.571, 6.994, 5.767], [10.952, 8.625, 3.545], [9.978, 1.573, 0.61], [4.22, 6.736, 8.333], [6.977, 2.602, 11.111], [3.493, 2.824, 0.959], [3.078, 8.739, 6.056], [10.368, 9.745, 9.633]]}}, "structure_relaxed_by_dft": {"cubic_cell_side_angstrom": 11.164, "positions_angstrom": {"Hf": [[4.01, 2.836, 4.029], [2.062, 8.613, 9.865], [7.85, 9.709, 0.191], [5.209, 5.898, 2.39], [6.428, 9.392, 3.072], [4.997, 8.446, 0.249], [2.699, 8.569, 2.523], [8.63, 6.6, 1.728], [0.106, 11.06, 6.439], [4.851, 0.23, 9.56], [1.05, 5.762, 1.183], [1.57, 0.876, 9.441], [0.458, 7.195, 6.878], [6.917, 1.135, 3.087], [10.271, 5.128, 4.008], [1.598, 4.607, 9.34], [6.638, 5.978, 10.448]], "O": [[6.791, 8.13, 9.967], [1.248, 9.748, 3.28], [9.355, 0.035, 10.976], [10.84, 7.17, 4.786], [1.648, 6.766, 10.693], [9.227, 0.072, 6.594], [1.135, 5.133, 3.405], [3.63, 8.953, 4.293], [8.029, 1.957, 1.473], [4.081, 7.958, 9.629], [8.665, 5.831, 10.753], [2.984, 10.45, 9.378], [7.13, 8.203, 7.178], [4.956, 6.391, 0.31], [1.829, 0.697, 7.247], [5.424, 2.313, 0.917], [10.984, 0.05, 8.514], [4.308, 4.138, 2.231], [5.797, 10.265, 11.164], [9.497, 8.559, 10.95], [9.048, 3.139, 10.738], [4.873, 8.185, 2.292], [3.325, 1.493, 10.71], [3.485, 5.08, 8.83], [5.656, 6.005, 4.328], [4.275, 1.33, 8.008], [3.748, 10.33, 6.56], [1.564, 2.761, 8.875], [5.384, 11.07, 2.899], [9.168, 4.584, 8.495], [2.481, 7.787, 7.806], [5.941, 2.588, 3.94], [10.349, 5.571, 1.759], [5.765, 10.045, 8.454], [0.383, 1.67, 10.967], [11.065, 4.792, 10.511], [3.056, 8.973, 0.59], [1.14, 9.256, 6.111], [4.652, 7.394, 6.445], [0.184, 1.237, 4.964], [8.357, 9.84, 9.036], [9.507, 8.339, 2.419], [2.144, 6.856, 5.345], [2.267, 4.171, 0.397], [8.539, 5.911, 3.551], [7.168, 8.149, 4.49], [9.715, 6.901, 7.311], [0.948, 7.555, 2.204], [5.939, 6.175, 8.532], [3.153, 6.475, 2.88], [9.936, 9.966, 4.636], [3.562, 1.563, 5.424], [7.088, 8.14, 1.314], [10.039, 4.678, 5.926], [0.736, 10.036, 10.629], [7.64, 5.566, 6.429], [0.204, 8.429, 8.653], [2.891, 1.994, 2.498], [7.772, 10.519, 2.032], [7.183, 10.726, 4.64], [6.685, 1.249, 9.861], [3.287, 4.509, 4.813], [0.918, 5.544, 7.771], [10.264, 3.244, 3.387], [10.626, 0.967, 2.321], [6.947, 5.423, 1.421], [8.853, 1.206, 4.186], [6.459, 4.061, 10.072]], "Si": [[3.404, 0.766, 6.786], [7.012, 9.04, 8.531], [2.441, 5.722, 4.193], [9.525, 4.609, 10.079], [9.148, 5.407, 7.064], [8.703, 10.967, 5.114], [10.391, 1.711, 3.768]], "Ta": [[6.555, 6.954, 5.735], [10.903, 8.625, 3.559], [9.954, 1.559, 0.664], [4.187, 6.663, 8.264], [6.969, 2.579, 11.049], [3.482, 2.784, 0.963], [3.075, 8.7, 6.007], [10.314, 9.659, 9.632]]}}, "run_times": ["melt and quench on the learned potential PET-MAD-S 1.6, 6 runs (100 atoms): 3,457 to 8,215 s each on 4 vCPUs (AMD EPYC, Intel Xeon).", "r²SCAN+rVV10 relaxation in VASP, 6 runs (100 atoms): 339 to 1,239 s each on 16 vCPUs (AMD EPYC, Intel Xeon).", "r²SCAN response to a field in VASP, 4 runs (100 atoms): 1,122 to 2,205 s each on 16 vCPUs (AMD EPYC, Intel Xeon).", "r²SCAN+rVV10 force constants in VASP, 4 runs (100 atoms): 500 to 750 s each on 16 vCPUs (AMD EPYC, Intel Xeon).", "r²SCAN+rVV10 elastic constants in VASP, 6 runs (100 atoms): 947 to 1,450 s each on 16 vCPUs (AMD EPYC, Intel Xeon).", "HSE06 levels in VASP, 4 runs (100 atoms): 115 to 395 s each on 16 vCPUs (AMD EPYC, Intel Xeon).", "r²SCAN optical spectrum in VASP, 4 runs (100 atoms): 508 to 779 s each on 16 vCPUs (AMD EPYC)."]}